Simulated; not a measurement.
{"material": "amorphous Ge₀.₈Mg₀.₂O₁.₈ on 4H-SiC", "family": "amorphous insulators on GaN and silicon carbide", "design": {"channel": "4H-SiC", "host": "Ge", "guest": "Mg", "share": 0.2, "nitrogen": 0}, "what": "one periodic stack of amorphous Ge₀.₈Mg₀.₂O₁.₈ and 4H-SiC(0001), with two interfaces", "formula": "Mg8C120Ge32H24O84Si120", "method": "Quenched from the melt with the learned potential PET-MAD, and partly relaxed in r²SCAN with the channel's inner planes held. The barriers use this stack's line-up, HSE06 edges for the channel, and dielectric-dependent PBE0 edges for the vibrating glass. The channel is two mirrored halves, whose backs are capped with hydrogen and face each other across a gap.", "check_against_measurements": {"summary": "Barriers for holes were compared with 18 photoemission values from three groups, mostly of simple oxides on GaN. A change of insulator within one group's values was 0.63 eV off, against 1.03 eV for predicting no change, but among the metal oxides alone it was hardly better than predicting no change. Barriers for electrons failed the same check (1.6 eV off, no better than no change), and oxynitrides, the interface's own dipole and the other properties are unchecked.", "properties": {"barrier for holes": {"bar": "missed, with an error in a change of 0.63 eV, where 0.5 was allowed and predicting no change gives 1.03", "least_change_taken_as_resolved": "0.65 eV"}}, "failed": {"barrier for electrons": "an error in a change of 1.63 eV, against a bar of 0.50 and 1.60 for predicting no change"}}, "known_limit": "Against 12 measured cases on GaN and SiC, ten of this method's conduction edges were within about 0.8 eV, as often high as low. MgO's was about 3 eV too low, and that of an oxide of Al and Ti 1.5 eV too high. So a change in the barrier for electrons between insulators was no better than predicting none.", "caveats": ["By our own rule, a cell is partly crystallised if its cations' strongest Bragg peak is over half a perfect crystal's. Glassy ones have 0.15 to 0.4 of it, and some lie between.", "The hybrid's gaps of these glasses can miss those of real films by about 2 eV either way. Silica's is 9.9 eV against a measured 8.9 (Afanas'ev and Stesmans, 2000), and MgO's barriers on GaN are 2.3 eV for holes and 0.1 for electrons, against a measured 1.2 and 2.8 (Supardan and colleagues, 2019)."], "quench_ps": 13.8, "partly_crystallised": false, "strongest_bragg_peak_of_the_cations": 0.243, "barriers_ev": {"electrons": 0.113, "holes": 2.836}, "r2scan_gap_at_one_k_point_ev": 2.423, "largest_force_left_ev_angstrom": 0.1, "structure_from_learned_potential": {"lattice_angstrom": [[9.228, 5.328, 0.0], [-9.228, 5.328, 0.0], [0.0, 0.0, 46.89]], "sites_fractional": [["Si", 0.9993, 0.4943, 0.5876], ["Si", 0.1692, 0.8409, 0.5841], ["Si", 0.9975, 0.9973, 0.5834], ["Si", 0.1665, 0.331, 0.5843], ["Si", 0.3343, 0.6665, 0.5854], ["Si", 0.3379, 0.1704, 0.5832], ["Si", 0.5002, 0.5012, 0.584], ["Si", 0.6646, 0.834, 0.5849], ["Si", 0.501, 0.0057, 0.5836], ["Si", 0.6683, 0.3384, 0.5839], ["Si", 0.8409, 0.6724, 0.5861], ["Si", 0.8341, 0.1697, 0.5833], ["C", 0.1654, 0.6664, 0.5738], ["C", 0.3357, 0.0032, 0.5701], ["C", 0.1674, 0.1659, 0.5713], ["C", 0.3317, 0.4998, 0.571], ["C", 0.4989, 0.8352, 0.5715], ["C", 0.5026, 0.3366, 0.5699], ["C", 0.6709, 0.6698, 0.5723], ["C", 0.8312, 0.0006, 0.5712], ["C", 0.6685, 0.171, 0.5705], ["C", 0.8377, 0.5033, 0.5728], ["C", 0.001, 0.834, 0.57], ["C", 0.0021, 0.3345, 0.5711], ["Si", 0.1659, 0.666, 0.5318], ["Si", 0.3336, 0.0005, 0.5303], ["Si", 0.1669, 0.1666, 0.5307], ["Si", 0.3326, 0.4999, 0.5309], ["Si", 0.4996, 0.8334, 0.531], ["Si", 0.5005, 0.3339, 0.5303], ["Si", 0.668, 0.6674, 0.5314], ["Si", 0.8325, 0.9996, 0.5307], ["Si", 0.6668, 0.1675, 0.5305], ["Si", 0.8345, 0.5009, 0.5315], ["Si", 0.9997, 0.833, 0.5304], ["Si", 0.0006, 0.3342, 0.5308], ["C", 0.1667, 0.5, 0.5174], ["C", 0.3333, 0.8333, 0.5174], ["C", 0.1667, 1.0, 0.5174], ["C", 0.3333, 0.3333, 0.5174], ["C", 0.5, 0.6667, 0.5174], ["C", 0.5, 0.1667, 0.5174], ["C", 0.6667, 0.5, 0.5174], ["C", 0.8333, 0.8333, 0.5174], ["C", 0.6667, 1.0, 0.5174], ["C", 0.8333, 0.3333, 0.5174], ["C", 0.0, 0.6667, 0.5174], ["C", 0.0, 0.1667, 0.5174], ["Si", 0.1667, 0.5, 0.477], ["Si", 0.3333, 0.8333, 0.477], ["Si", 0.1667, 1.0, 0.477], ["Si", 0.3333, 0.3333, 0.477], ["Si", 0.5, 0.6667, 0.477], ["Si", 0.5, 0.1667, 0.477], ["Si", 0.6667, 0.5, 0.477], ["Si", 0.8333, 0.8333, 0.477], ["Si", 0.6667, 1.0, 0.477], ["Si", 0.8333, 0.3333, 0.477], ["Si", 0.0, 0.6667, 0.477], ["Si", 0.0, 0.1667, 0.477], ["C", 0.1667, 0.6667, 0.4636], ["C", 0.3333, 0.0, 0.4636], ["C", 0.1667, 0.1667, 0.4636], ["C", 0.3333, 0.5, 0.4636], ["C", 0.5, 0.8333, 0.4636], ["C", 0.5, 0.3333, 0.4636], ["C", 0.6667, 0.6667, 0.4636], ["C", 0.8333, 0.0, 0.4636], ["C", 0.6667, 0.1667, 0.4636], ["C", 0.8333, 0.5, 0.4636], ["C", 0.0, 0.8333, 0.4636], ["C", 0.0, 0.3333, 0.4636], ["Si", 0.1667, 0.6667, 0.4233], ["Si", 0.3333, 0.0, 0.4233], ["Si", 0.1667, 0.1667, 0.4233], ["Si", 0.3333, 0.5, 0.4233], ["Si", 0.5, 0.8333, 0.4233], ["Si", 0.5, 0.3333, 0.4233], ["Si", 0.6667, 0.6667, 0.4233], ["Si", 0.8333, 0.0, 0.4233], ["Si", 0.6667, 0.1667, 0.4233], ["Si", 0.8333, 0.5, 0.4233], ["Si", 0.0, 0.8333, 0.4233], ["Si", 0.0, 0.3333, 0.4233], ["C", 1.0, 0.5, 0.41], ["C", 0.1667, 0.8333, 0.41], ["C", 0.0, 0.0, 0.41], ["C", 0.1667, 0.3333, 0.41], ["C", 0.3333, 0.6667, 0.41], ["C", 0.3333, 0.1667, 0.41], ["C", 0.5, 0.5, 0.41], ["C", 0.6667, 0.8333, 0.41], ["C", 0.5, 1.0, 0.41], ["C", 0.6667, 0.3333, 0.41], ["C", 0.8333, 0.6667, 0.41], ["C", 0.8333, 0.1667, 0.41], ["Si", 1.0, 0.5, 0.3696], ["Si", 0.1667, 0.8333, 0.3696], ["Si", 0.0, 0.0, 0.3696], ["Si", 0.1667, 0.3333, 0.3696], ["Si", 0.3333, 0.6667, 0.3696], ["Si", 0.3333, 0.1667, 0.3696], ["Si", 0.5, 0.5, 0.3696], ["Si", 0.6667, 0.8333, 0.3696], ["Si", 0.5, 1.0, 0.3696], ["Si", 0.6667, 0.3333, 0.3696], ["Si", 0.8333, 0.6667, 0.3696], ["Si", 0.8333, 0.1667, 0.3696], ["C", 0.1667, 0.6667, 0.3562], ["C", 0.3333, 0.0, 0.3562], ["C", 0.1667, 0.1667, 0.3562], ["C", 0.3333, 0.5, 0.3562], ["C", 0.5, 0.8333, 0.3562], ["C", 0.5, 0.3333, 0.3562], ["C", 0.6667, 0.6667, 0.3562], ["C", 0.8333, 0.0, 0.3562], ["C", 0.6667, 0.1667, 0.3562], ["C", 0.8333, 0.5, 0.3562], ["C", 0.0, 0.8333, 0.3562], ["C", 0.0, 0.3333, 0.3562], ["H", 0.1667, 0.6667, 0.3334], ["H", 0.3333, 0.0, 0.3334], ["H", 0.1667, 0.1667, 0.3334], ["H", 0.3333, 0.5, 0.3334], ["H", 0.5, 0.8333, 0.3334], ["H", 0.5, 0.3333, 0.3334], ["H", 0.6667, 0.6667, 0.3334], ["H", 0.8333, 0.0, 0.3334], ["H", 0.6667, 0.1667, 0.3334], ["H", 0.8333, 0.5, 0.3334], ["H", 0.0, 0.8333, 0.3334], ["H", 0.0, 0.3333, 0.3334], ["Si", 0.0047, 0.5032, 0.9992], ["Si", 0.1605, 0.8369, 0.9981], ["Si", 0.0039, 0.0082, 0.0021], ["Si", 0.1639, 0.3394, 1.0], ["Si", 0.3407, 0.6763, 0.9962], ["Si", 0.3373, 0.1736, 0.0001], ["Si", 0.4997, 0.5007, 0.0006], ["Si", 0.6693, 0.8319, 0.9984], ["Si", 0.4991, 0.0029, 0.0013], ["Si", 0.6691, 0.338, 0.0013], ["Si", 0.8307, 0.6695, 0.9995], ["Si", 0.8315, 0.1687, 0.0009], ["C", 0.1713, 0.6736, 0.0112], ["C", 0.3299, 0.0015, 0.0126], ["C", 0.1715, 0.1756, 0.0139], ["C", 0.334, 0.5064, 0.0121], ["C", 0.5038, 0.8368, 0.0123], ["C", 0.5025, 0.3368, 0.0143], ["C", 0.6654, 0.6669, 0.0137], ["C", 0.8324, 0.0018, 0.0131], ["C", 0.6661, 0.1696, 0.0146], ["C", 0.8372, 0.5051, 0.0126], ["C", 0.9977, 0.8357, 0.0136], ["C", 0.9976, 0.3351, 0.014], ["Si", 0.1682, 0.6683, 0.0525], ["Si", 0.332, 0.9998, 0.0533], ["Si", 0.1679, 0.1687, 0.0538], ["Si", 0.3334, 0.5018, 0.053], ["Si", 0.5004, 0.8331, 0.053], ["Si", 0.5003, 0.3338, 0.0541], ["Si", 0.6665, 0.6668, 0.0536], ["Si", 0.8325, 0.9999, 0.0535], ["Si", 0.6666, 0.1672, 0.0542], ["Si", 0.8343, 0.5011, 0.0533], ["Si", 0.9996, 0.8332, 0.0536], ["Si", 0.9995, 0.3336, 0.0538], ["C", 0.1667, 0.5, 0.067], ["C", 0.3333, 0.8333, 0.067], ["C", 0.1667, 1.0, 0.067], ["C", 0.3333, 0.3333, 0.067], ["C", 0.5, 0.6667, 0.067], ["C", 0.5, 0.1667, 0.067], ["C", 0.6667, 0.5, 0.067], ["C", 0.8333, 0.8333, 0.067], ["C", 0.6667, 1.0, 0.067], ["C", 0.8333, 0.3333, 0.067], ["C", 0.0, 0.6667, 0.067], ["C", 0.0, 0.1667, 0.067], ["Si", 0.1667, 0.5, 0.1074], ["Si", 0.3333, 0.8333, 0.1074], ["Si", 0.1667, 1.0, 0.1074], ["Si", 0.3333, 0.3333, 0.1074], ["Si", 0.5, 0.6667, 0.1074], ["Si", 0.5, 0.1667, 0.1074], ["Si", 0.6667, 0.5, 0.1074], ["Si", 0.8333, 0.8333, 0.1074], ["Si", 0.6667, 1.0, 0.1074], ["Si", 0.8333, 0.3333, 0.1074], ["Si", 0.0, 0.6667, 0.1074], ["Si", 0.0, 0.1667, 0.1074], ["C", 0.1667, 0.6667, 0.1208], ["C", 0.3333, 0.0, 0.1208], ["C", 0.1667, 0.1667, 0.1208], ["C", 0.3333, 0.5, 0.1208], ["C", 0.5, 0.8333, 0.1208], ["C", 0.5, 0.3333, 0.1208], ["C", 0.6667, 0.6667, 0.1208], ["C", 0.8333, 0.0, 0.1208], ["C", 0.6667, 0.1667, 0.1208], ["C", 0.8333, 0.5, 0.1208], ["C", 0.0, 0.8333, 0.1208], ["C", 0.0, 0.3333, 0.1208], ["Si", 0.1667, 0.6667, 0.1611], ["Si", 0.3333, 0.0, 0.1611], ["Si", 0.1667, 0.1667, 0.1611], ["Si", 0.3333, 0.5, 0.1611], ["Si", 0.5, 0.8333, 0.1611], ["Si", 0.5, 0.3333, 0.1611], ["Si", 0.6667, 0.6667, 0.1611], ["Si", 0.8333, 0.0, 0.1611], ["Si", 0.6667, 0.1667, 0.1611], ["Si", 0.8333, 0.5, 0.1611], ["Si", 0.0, 0.8333, 0.1611], ["Si", 0.0, 0.3333, 0.1611], ["C", 1.0, 0.5, 0.1744], ["C", 0.1667, 0.8333, 0.1744], ["C", 0.0, 0.0, 0.1744], ["C", 0.1667, 0.3333, 0.1744], ["C", 0.3333, 0.6667, 0.1744], ["C", 0.3333, 0.1667, 0.1744], ["C", 0.5, 0.5, 0.1744], ["C", 0.6667, 0.8333, 0.1744], ["C", 0.5, 1.0, 0.1744], ["C", 0.6667, 0.3333, 0.1744], ["C", 0.8333, 0.6667, 0.1744], ["C", 0.8333, 0.1667, 0.1744], ["Si", 1.0, 0.5, 0.2148], ["Si", 0.1667, 0.8333, 0.2148], ["Si", 0.0, 0.0, 0.2148], ["Si", 0.1667, 0.3333, 0.2148], ["Si", 0.3333, 0.6667, 0.2148], ["Si", 0.3333, 0.1667, 0.2148], ["Si", 0.5, 0.5, 0.2148], ["Si", 0.6667, 0.8333, 0.2148], ["Si", 0.5, 1.0, 0.2148], ["Si", 0.6667, 0.3333, 0.2148], ["Si", 0.8333, 0.6667, 0.2148], ["Si", 0.8333, 0.1667, 0.2148], ["C", 0.1667, 0.6667, 0.2282], ["C", 0.3333, 0.0, 0.2282], ["C", 0.1667, 0.1667, 0.2282], ["C", 0.3333, 0.5, 0.2282], ["C", 0.5, 0.8333, 0.2282], ["C", 0.5, 0.3333, 0.2282], ["C", 0.6667, 0.6667, 0.2282], ["C", 0.8333, 0.0, 0.2282], ["C", 0.6667, 0.1667, 0.2282], ["C", 0.8333, 0.5, 0.2282], ["C", 0.0, 0.8333, 0.2282], ["C", 0.0, 0.3333, 0.2282], ["H", 0.1667, 0.6667, 0.2511], ["H", 0.3333, 0.0, 0.2511], ["H", 0.1667, 0.1667, 0.2511], ["H", 0.3333, 0.5, 0.2511], ["H", 0.5, 0.8333, 0.2511], ["H", 0.5, 0.3333, 0.2511], ["H", 0.6667, 0.6667, 0.2511], ["H", 0.8333, 0.0, 0.2511], ["H", 0.6667, 0.1667, 0.2511], ["H", 0.8333, 0.5, 0.2511], ["H", 0.0, 0.8333, 0.2511], ["H", 0.0, 0.3333, 0.2511], ["Ge", 0.0298, 0.8651, 0.6383], ["O", 0.779, 0.8307, 0.6737], ["O", 0.1392, 0.8422, 0.9629], ["O", 0.617, 0.1547, 0.6642], ["Mg", 0.3713, 0.3617, 0.6464], ["O", 0.1291, 0.4057, 0.6684], ["O", 0.8401, 0.5496, 0.817], ["O", 0.8158, 0.1705, 0.9655], ["O", 0.0881, 0.4105, 0.8639], ["O", 0.273, 0.9671, 0.7553], ["O", 0.5403, 0.6482, 0.9177], ["Ge", 0.9283, 0.0033, 0.6817], ["O", 0.6325, 0.444, 0.8651], ["O", 0.9785, 0.4263, 0.7857], ["Ge", 0.6234, 0.0424, 0.8943], ["O", 0.7484, 0.6181, 0.9085], ["Ge", 0.2669, 0.5384, 0.8718], ["O", 0.1535, 0.3136, 0.62], ["Ge", 0.0907, 0.4952, 0.6957], ["O", 0.5061, 0.0174, 0.9664], ["O", 0.5613, 0.017, 0.7134], ["O", 0.2092, 0.24, 0.8185], ["O", 0.9305, 0.4085, 0.9163], ["Ge", 0.9995, 0.3404, 0.7562], ["O", 0.0297, 0.2025, 0.7675], ["Ge", 0.5827, 0.5475, 0.8875], ["O", 0.5909, 0.7053, 0.793], ["O", 0.1204, 0.449, 0.7298], ["O", 0.5633, 0.9151, 0.8167], ["O", 0.668, 0.3277, 0.9658], ["Ge", 0.6503, 0.6586, 0.6884], ["O", 0.3582, 0.1856, 0.6182], ["Ge", 0.7395, 0.4162, 0.8414], ["O", 0.9762, 0.915, 0.7689], ["Mg", 0.4177, 0.8238, 0.8446], ["Ge", 0.3448, 0.3416, 0.7929], ["O", 0.4553, 0.7857, 0.7556], ["O", 0.5654, 0.0877, 0.7731], ["O", 0.6431, 0.1886, 0.9162], ["Ge", 0.4699, 0.1246, 0.8428], ["O", 0.4822, 0.4468, 0.8186], ["O", 0.6484, 0.8358, 0.6202], ["O", 0.4488, 0.2442, 0.6678], ["Ge", 0.0751, 0.4148, 0.9395], ["O", 0.2818, 0.3256, 0.9226], ["O", 0.3408, 0.6638, 0.6205], ["Ge", 0.5178, 0.6221, 0.8268], ["O", 0.3736, 0.182, 0.8629], ["O", 0.8279, 0.3826, 0.8691], ["O", 0.9198, 0.4666, 0.6881], ["Ge", 0.4931, 0.1291, 0.6925], ["O", 0.3645, 0.438, 0.8721], ["Ge", 0.0448, 0.915, 0.9441], ["O", 0.3589, 0.6954, 0.9611], ["O", 0.3456, 0.615, 0.8347], ["Ge", 0.424, 0.3392, 0.9424], ["O", 0.825, 0.6734, 0.9646], ["Mg", 0.6796, 0.0218, 0.6475], ["Mg", 0.8654, 0.5451, 0.654], ["Ge", 0.9098, 0.5474, 0.783], ["O", 0.1665, 0.0333, 0.9186], ["O", 0.6642, 0.3413, 0.6194], ["O", 0.8962, 0.1333, 0.6646], ["O", 0.4874, 0.5777, 0.6662], ["Ge", 0.4089, 0.7096, 0.9235], ["O", 0.8724, 0.6867, 0.6215], ["Ge", 0.0861, 0.8467, 0.7567], ["O", 0.5483, 0.9025, 0.9189], ["O", 0.3633, 0.7212, 0.8836], ["O", 0.4148, 0.2398, 0.7777], ["O", 0.4905, 0.5016, 0.6178], ["Ge", 0.0018, 0.3007, 0.6403], ["O", 0.801, 0.5214, 0.7545], ["Ge", 0.9198, 0.0278, 0.7541], ["O", 0.319, 0.4389, 0.7678], ["Mg", 0.7471, 0.4249, 0.9071], ["O", 0.2285, 0.6859, 0.697], ["O", 0.6113, 0.6818, 0.8593], ["O", 0.1746, 0.8733, 0.6181], ["O", 0.8885, 0.873, 0.9243], ["O", 0.4942, 0.0101, 0.8669], ["O", 0.3167, 0.9783, 0.6889], ["Ge", 0.5152, 0.1894, 0.6366], ["O", 0.5031, 0.4918, 0.9656], ["Ge", 0.3957, 0.0709, 0.7815], ["O", 0.3535, 0.1873, 0.9653], ["O", 0.0681, 0.7188, 0.7815], ["Ge", 0.163, 0.8113, 0.6929], ["O", 0.0203, 0.0271, 0.968], ["O", 0.67, 0.8127, 0.9638], ["O", 0.5386, 0.3769, 0.9137], ["Ge", 0.6586, 0.1674, 0.9527], ["O", 0.1507, 0.3468, 0.9657], ["Mg", 0.4722, 0.8045, 0.711], ["O", 0.5774, 0.6857, 0.7191], ["O", 0.8325, 0.2669, 0.7366], ["Ge", 0.5821, 0.8706, 0.7829], ["Ge", 0.2717, 0.262, 0.8534], ["O", 0.042, 0.7402, 0.6639], ["O", 0.0121, 0.2406, 0.9165], ["Ge", 0.1324, 0.1726, 0.9094], ["Ge", 0.6486, 0.1467, 0.74], ["O", 0.9806, 0.9774, 0.6177], ["O", 0.509, 0.0302, 0.6185], ["O", 0.3529, 0.0007, 0.8167], ["O", 0.7421, 0.9852, 0.7621], ["O", 0.0755, 0.9942, 0.6677], ["Mg", 0.7717, 0.4536, 0.7163], ["O", 0.0176, 0.5023, 0.9648], ["O", 0.8374, 0.1773, 0.6184], ["O", 0.6236, 0.2496, 0.8247], ["O", 0.9512, 0.0444, 0.7176], ["O", 0.5835, 0.256, 0.7212], ["Ge", 0.7291, 0.7227, 0.938], ["Ge", 0.4922, 0.7123, 0.6426], ["O", 0.7252, 0.5491, 0.6849], ["O", 0.7959, 0.1185, 0.8791], ["O", 0.5212, 0.8435, 0.6678], ["O", 0.2282, 0.5392, 0.9169], ["Mg", 0.4792, 0.612, 0.7555], ["Ge", 0.9308, 0.3061, 0.8856], ["O", 0.1121, 0.1624, 0.8724], ["O", 0.9869, 0.4619, 0.6233], ["O", 0.046, 0.7915, 0.721]]}, "structure_after_r2scan": {"lattice_angstrom": [[9.228, 5.328, 0.0], [-9.228, 5.328, 0.0], [0.0, 0.0, 46.89]], "sites_fractional": [["Si", 0.9972, 0.4905, 0.5878], ["Si", 0.1681, 0.8377, 0.5842], ["Si", 0.9964, 0.9938, 0.5838], ["Si", 0.1638, 0.3271, 0.5841], ["Si", 0.3317, 0.6632, 0.5853], ["Si", 0.3361, 0.1678, 0.5834], ["Si", 0.4984, 0.5011, 0.5839], ["Si", 0.6637, 0.8307, 0.5846], ["Si", 0.4988, 0.001, 0.5832], ["Si", 0.666, 0.3345, 0.5844], ["Si", 0.8389, 0.6682, 0.5858], ["Si", 0.8317, 0.1658, 0.5832], ["C", 0.1635, 0.6637, 0.5738], ["C", 0.3341, 0.0007, 0.5701], ["C", 0.1659, 0.1627, 0.5713], ["C", 0.3296, 0.4967, 0.5708], ["C", 0.4976, 0.8319, 0.5713], ["C", 0.5013, 0.3356, 0.5705], ["C", 0.6695, 0.6668, 0.572], ["C", 0.8307, 0.998, 0.5713], ["C", 0.6664, 0.1678, 0.5706], ["C", 0.8352, 0.4992, 0.573], ["C", 0.9998, 0.831, 0.5701], ["C", 0.9999, 0.3312, 0.571], ["Si", 0.1655, 0.6654, 0.5318], ["Si", 0.3333, 0.0001, 0.5304], ["Si", 0.1667, 0.1658, 0.5308], ["Si", 0.3322, 0.4992, 0.5308], ["Si", 0.4993, 0.8329, 0.5309], ["Si", 0.5004, 0.3339, 0.5306], ["Si", 0.6678, 0.6669, 0.5312], ["Si", 0.8325, 0.9992, 0.5308], ["Si", 0.6666, 0.1671, 0.5305], ["Si", 0.8341, 0.5, 0.5315], ["Si", 0.9996, 0.8325, 0.5305], ["Si", 0.0003, 0.3336, 0.5308], ["C", 0.1667, 0.5, 0.5174], ["C", 0.3333, 0.8333, 0.5174], ["C", 0.1667, 1.0, 0.5174], ["C", 0.3333, 0.3333, 0.5174], ["C", 0.5, 0.6667, 0.5174], ["C", 0.5, 0.1667, 0.5174], ["C", 0.6667, 0.5, 0.5174], ["C", 0.8333, 0.8333, 0.5174], ["C", 0.6667, 1.0, 0.5174], ["C", 0.8333, 0.3333, 0.5174], ["C", 0.0, 0.6667, 0.5174], ["C", 0.0, 0.1667, 0.5174], ["Si", 0.1667, 0.5, 0.477], ["Si", 0.3333, 0.8333, 0.477], ["Si", 0.1667, 1.0, 0.477], ["Si", 0.3333, 0.3333, 0.477], ["Si", 0.5, 0.6667, 0.477], ["Si", 0.5, 0.1667, 0.477], ["Si", 0.6667, 0.5, 0.477], ["Si", 0.8333, 0.8333, 0.477], ["Si", 0.6667, 1.0, 0.477], ["Si", 0.8333, 0.3333, 0.477], ["Si", 0.0, 0.6667, 0.477], ["Si", 0.0, 0.1667, 0.477], ["C", 0.1667, 0.6667, 0.4636], ["C", 0.3333, 0.0, 0.4636], ["C", 0.1667, 0.1667, 0.4636], ["C", 0.3333, 0.5, 0.4636], ["C", 0.5, 0.8333, 0.4636], ["C", 0.5, 0.3333, 0.4636], ["C", 0.6667, 0.6667, 0.4636], ["C", 0.8333, 0.0, 0.4636], ["C", 0.6667, 0.1667, 0.4636], ["C", 0.8333, 0.5, 0.4636], ["C", 0.0, 0.8333, 0.4636], ["C", 0.0, 0.3333, 0.4636], ["Si", 0.1667, 0.6667, 0.4233], ["Si", 0.3333, 0.0, 0.4233], ["Si", 0.1667, 0.1667, 0.4233], ["Si", 0.3333, 0.5, 0.4233], ["Si", 0.5, 0.8333, 0.4233], ["Si", 0.5, 0.3333, 0.4233], ["Si", 0.6667, 0.6667, 0.4233], ["Si", 0.8333, 0.0, 0.4233], ["Si", 0.6667, 0.1667, 0.4233], ["Si", 0.8333, 0.5, 0.4233], ["Si", 0.0, 0.8333, 0.4233], ["Si", 0.0, 0.3333, 0.4233], ["C", 1.0, 0.5, 0.41], ["C", 0.1667, 0.8333, 0.41], ["C", 0.0, 0.0, 0.41], ["C", 0.1667, 0.3333, 0.41], ["C", 0.3333, 0.6667, 0.41], ["C", 0.3333, 0.1667, 0.41], ["C", 0.5, 0.5, 0.41], ["C", 0.6667, 0.8333, 0.41], ["C", 0.5, 1.0, 0.41], ["C", 0.6667, 0.3333, 0.41], ["C", 0.8333, 0.6667, 0.41], ["C", 0.8333, 0.1667, 0.41], ["Si", 1.0, 0.5, 0.3696], ["Si", 0.1667, 0.8333, 0.3696], ["Si", 0.0, 0.0, 0.3696], ["Si", 0.1667, 0.3333, 0.3696], ["Si", 0.3333, 0.6667, 0.3696], ["Si", 0.3333, 0.1667, 0.3696], ["Si", 0.5, 0.5, 0.3696], ["Si", 0.6667, 0.8333, 0.3696], ["Si", 0.5, 1.0, 0.3696], ["Si", 0.6667, 0.3333, 0.3696], ["Si", 0.8333, 0.6667, 0.3696], ["Si", 0.8333, 0.1667, 0.3696], ["C", 0.1667, 0.6667, 0.3562], ["C", 0.3333, 0.0, 0.3562], ["C", 0.1667, 0.1667, 0.3562], ["C", 0.3333, 0.5, 0.3562], ["C", 0.5, 0.8333, 0.3562], ["C", 0.5, 0.3333, 0.3562], ["C", 0.6667, 0.6667, 0.3562], ["C", 0.8333, 0.0, 0.3562], ["C", 0.6667, 0.1667, 0.3562], ["C", 0.8333, 0.5, 0.3562], ["C", 0.0, 0.8333, 0.3562], ["C", 0.0, 0.3333, 0.3562], ["H", 0.1667, 0.6667, 0.3334], ["H", 0.3333, 0.0, 0.3334], ["H", 0.1667, 0.1667, 0.3334], ["H", 0.3333, 0.5, 0.3334], ["H", 0.5, 0.8333, 0.3334], ["H", 0.5, 0.3333, 0.3334], ["H", 0.6667, 0.6667, 0.3334], ["H", 0.8333, 0.0, 0.3334], ["H", 0.6667, 0.1667, 0.3334], ["H", 0.8333, 0.5, 0.3334], ["H", 0.0, 0.8333, 0.3334], ["H", 0.0, 0.3333, 0.3334], ["Si", 0.004, 0.5, 0.9991], ["Si", 0.1599, 0.8328, 0.9988], ["Si", 0.0033, 0.0049, 0.0021], ["Si", 0.1629, 0.3353, 0.0003], ["Si", 0.3387, 0.6721, 0.9965], ["Si", 0.3363, 0.1696, 0.0005], ["Si", 0.4987, 0.4971, 0.0004], ["Si", 0.6678, 0.8287, 0.9985], ["Si", 0.498, 0.9995, 0.0013], ["Si", 0.6681, 0.3353, 0.0011], ["Si", 0.8314, 0.6681, 0.9999], ["Si", 0.8314, 0.1662, 0.0011], ["C", 0.1701, 0.6698, 0.0114], ["C", 0.3295, 0.9984, 0.0127], ["C", 0.1705, 0.1722, 0.0139], ["C", 0.3334, 0.503, 0.012], ["C", 0.5025, 0.8338, 0.0122], ["C", 0.5018, 0.3341, 0.0142], ["C", 0.6646, 0.6639, 0.0135], ["C", 0.832, 0.9992, 0.0129], ["C", 0.6655, 0.1672, 0.0144], ["C", 0.8366, 0.5026, 0.0123], ["C", 0.9975, 0.8336, 0.014], ["C", 0.9972, 0.3326, 0.0141], ["Si", 0.1679, 0.6675, 0.0526], ["Si", 0.3319, 0.9992, 0.0534], ["Si", 0.1678, 0.1682, 0.0538], ["Si", 0.3334, 0.5012, 0.053], ["Si", 0.5003, 0.8326, 0.053], ["Si", 0.5003, 0.3334, 0.054], ["Si", 0.6662, 0.6662, 0.0536], ["Si", 0.8324, 0.9994, 0.0535], ["Si", 0.6665, 0.1668, 0.0542], ["Si", 0.8342, 0.5006, 0.0533], ["Si", 0.9995, 0.8329, 0.0538], ["Si", 0.9993, 0.3331, 0.0539], ["C", 0.1667, 0.5, 0.067], ["C", 0.3333, 0.8333, 0.067], ["C", 0.1667, 1.0, 0.067], ["C", 0.3333, 0.3333, 0.067], ["C", 0.5, 0.6667, 0.067], ["C", 0.5, 0.1667, 0.067], ["C", 0.6667, 0.5, 0.067], ["C", 0.8333, 0.8333, 0.067], ["C", 0.6667, 1.0, 0.067], ["C", 0.8333, 0.3333, 0.067], ["C", 0.0, 0.6667, 0.067], ["C", 0.0, 0.1667, 0.067], ["Si", 0.1667, 0.5, 0.1074], ["Si", 0.3333, 0.8333, 0.1074], ["Si", 0.1667, 1.0, 0.1074], ["Si", 0.3333, 0.3333, 0.1074], ["Si", 0.5, 0.6667, 0.1074], ["Si", 0.5, 0.1667, 0.1074], ["Si", 0.6667, 0.5, 0.1074], ["Si", 0.8333, 0.8333, 0.1074], ["Si", 0.6667, 1.0, 0.1074], ["Si", 0.8333, 0.3333, 0.1074], ["Si", 0.0, 0.6667, 0.1074], ["Si", 0.0, 0.1667, 0.1074], ["C", 0.1667, 0.6667, 0.1208], ["C", 0.3333, 0.0, 0.1208], ["C", 0.1667, 0.1667, 0.1208], ["C", 0.3333, 0.5, 0.1208], ["C", 0.5, 0.8333, 0.1208], ["C", 0.5, 0.3333, 0.1208], ["C", 0.6667, 0.6667, 0.1208], ["C", 0.8333, 0.0, 0.1208], ["C", 0.6667, 0.1667, 0.1208], ["C", 0.8333, 0.5, 0.1208], ["C", 0.0, 0.8333, 0.1208], ["C", 0.0, 0.3333, 0.1208], ["Si", 0.1667, 0.6667, 0.1611], ["Si", 0.3333, 0.0, 0.1611], ["Si", 0.1667, 0.1667, 0.1611], ["Si", 0.3333, 0.5, 0.1611], ["Si", 0.5, 0.8333, 0.1611], ["Si", 0.5, 0.3333, 0.1611], ["Si", 0.6667, 0.6667, 0.1611], ["Si", 0.8333, 0.0, 0.1611], ["Si", 0.6667, 0.1667, 0.1611], ["Si", 0.8333, 0.5, 0.1611], ["Si", 0.0, 0.8333, 0.1611], ["Si", 0.0, 0.3333, 0.1611], ["C", 1.0, 0.5, 0.1744], ["C", 0.1667, 0.8333, 0.1744], ["C", 0.0, 0.0, 0.1744], ["C", 0.1667, 0.3333, 0.1744], ["C", 0.3333, 0.6667, 0.1744], ["C", 0.3333, 0.1667, 0.1744], ["C", 0.5, 0.5, 0.1744], ["C", 0.6667, 0.8333, 0.1744], ["C", 0.5, 1.0, 0.1744], ["C", 0.6667, 0.3333, 0.1744], ["C", 0.8333, 0.6667, 0.1744], ["C", 0.8333, 0.1667, 0.1744], ["Si", 1.0, 0.5, 0.2148], ["Si", 0.1667, 0.8333, 0.2148], ["Si", 0.0, 0.0, 0.2148], ["Si", 0.1667, 0.3333, 0.2148], ["Si", 0.3333, 0.6667, 0.2148], ["Si", 0.3333, 0.1667, 0.2148], ["Si", 0.5, 0.5, 0.2148], ["Si", 0.6667, 0.8333, 0.2148], ["Si", 0.5, 1.0, 0.2148], ["Si", 0.6667, 0.3333, 0.2148], ["Si", 0.8333, 0.6667, 0.2148], ["Si", 0.8333, 0.1667, 0.2148], ["C", 0.1667, 0.6667, 0.2282], ["C", 0.3333, 0.0, 0.2282], ["C", 0.1667, 0.1667, 0.2282], ["C", 0.3333, 0.5, 0.2282], ["C", 0.5, 0.8333, 0.2282], ["C", 0.5, 0.3333, 0.2282], ["C", 0.6667, 0.6667, 0.2282], ["C", 0.8333, 0.0, 0.2282], ["C", 0.6667, 0.1667, 0.2282], ["C", 0.8333, 0.5, 0.2282], ["C", 0.0, 0.8333, 0.2282], ["C", 0.0, 0.3333, 0.2282], ["H", 0.1667, 0.6667, 0.2511], ["H", 0.3333, 0.0, 0.2511], ["H", 0.1667, 0.1667, 0.2511], ["H", 0.3333, 0.5, 0.2511], ["H", 0.5, 0.8333, 0.2511], ["H", 0.5, 0.3333, 0.2511], ["H", 0.6667, 0.6667, 0.2511], ["H", 0.8333, 0.0, 0.2511], ["H", 0.6667, 0.1667, 0.2511], ["H", 0.8333, 0.5, 0.2511], ["H", 0.0, 0.8333, 0.2511], ["H", 0.0, 0.3333, 0.2511], ["Ge", 0.024, 0.8506, 0.6381], ["O", 0.7703, 0.8051, 0.6738], ["O", 0.1351, 0.83, 0.9637], ["O", 0.6115, 0.1345, 0.6641], ["Mg", 0.3765, 0.3508, 0.6467], ["O", 0.1173, 0.3836, 0.6685], ["O", 0.8419, 0.5268, 0.8171], ["O", 0.816, 0.1683, 0.9655], ["O", 0.084, 0.3878, 0.8648], ["O", 0.2467, 0.9607, 0.7562], ["O", 0.5361, 0.6372, 0.9179], ["Ge", 0.9159, 0.9808, 0.6813], ["O", 0.6457, 0.4408, 0.8661], ["O", 0.9799, 0.4072, 0.7853], ["Ge", 0.6188, 0.0272, 0.895], ["O", 0.7446, 0.607, 0.9099], ["Ge", 0.261, 0.5168, 0.8737], ["O", 0.1479, 0.3051, 0.6195], ["Ge", 0.0797, 0.4716, 0.6959], ["O", 0.5059, 0.0129, 0.9664], ["O", 0.5578, 0.9901, 0.7121], ["O", 0.2111, 0.2181, 0.8201], ["O", 0.9271, 0.3938, 0.9162], ["Ge", 0.9923, 0.3135, 0.7563], ["O", 0.0125, 0.1694, 0.7679], ["Ge", 0.5812, 0.5345, 0.8882], ["O", 0.5753, 0.6858, 0.7931], ["O", 0.1112, 0.4186, 0.7292], ["O", 0.5439, 0.8931, 0.8162], ["O", 0.6662, 0.3231, 0.9654], ["Ge", 0.6412, 0.6346, 0.689], ["O", 0.36, 0.1845, 0.6184], ["Ge", 0.7372, 0.3964, 0.8415], ["O", 0.9394, 0.8725, 0.767], ["Mg", 0.4121, 0.8011, 0.8463], ["Ge", 0.3433, 0.3237, 0.7944], ["O", 0.4353, 0.757, 0.7546], ["O", 0.5402, 0.0511, 0.7716], ["O", 0.6416, 0.1769, 0.9161], ["Ge", 0.4649, 0.1049, 0.8425], ["O", 0.4835, 0.4323, 0.8191], ["O", 0.6463, 0.8244, 0.6198], ["O", 0.4425, 0.2224, 0.6684], ["Ge", 0.069, 0.4006, 0.9401], ["O", 0.2756, 0.306, 0.9229], ["O", 0.337, 0.6565, 0.6202], ["Ge", 0.5106, 0.6043, 0.8274], ["O", 0.3793, 0.1697, 0.8641], ["O", 0.8212, 0.3552, 0.8689], ["O", 0.9101, 0.4451, 0.6884], ["Ge", 0.4873, 0.1048, 0.6925], ["O", 0.3627, 0.4201, 0.8729], ["Ge", 0.0332, 0.8948, 0.9451], ["O", 0.3537, 0.687, 0.9612], ["O", 0.3381, 0.5929, 0.8359], ["Ge", 0.4218, 0.33, 0.9427], ["O", 0.8311, 0.6784, 0.9647], ["Mg", 0.6689, 0.9979, 0.6469], ["Mg", 0.8597, 0.5266, 0.6535], ["Ge", 0.9071, 0.5245, 0.7827], ["O", 0.1587, 0.0111, 0.9197], ["O", 0.6594, 0.3332, 0.6202], ["O", 0.8868, 0.1106, 0.6638], ["O", 0.477, 0.5525, 0.6675], ["Ge", 0.4031, 0.6958, 0.9241], ["O", 0.8684, 0.6779, 0.6214], ["Ge", 0.0661, 0.8217, 0.7563], ["O", 0.5392, 0.8879, 0.9193], ["O", 0.3561, 0.7023, 0.8844], ["O", 0.4204, 0.2298, 0.7784], ["O", 0.4887, 0.5102, 0.6183], ["Ge", 0.9944, 0.2857, 0.6398], ["O", 0.7975, 0.4998, 0.7546], ["Ge", 0.8972, 0.9982, 0.7534], ["O", 0.3053, 0.4139, 0.7696], ["Mg", 0.7447, 0.4124, 0.9064], ["O", 0.2173, 0.6622, 0.6976], ["O", 0.6053, 0.6666, 0.8597], ["O", 0.1734, 0.8678, 0.6184], ["O", 0.8823, 0.8661, 0.9241], ["O", 0.4918, 0.992, 0.8667], ["O", 0.3093, 0.9554, 0.6905], ["Ge", 0.5125, 0.1757, 0.6369], ["O", 0.5018, 0.4851, 0.9653], ["Ge", 0.3809, 0.0533, 0.7812], ["O", 0.354, 0.18, 0.9656], ["O", 0.0618, 0.6997, 0.781], ["Ge", 0.1536, 0.7888, 0.6927], ["O", 0.0189, 0.0175, 0.9679], ["O", 0.6655, 0.8061, 0.9639], ["O", 0.5348, 0.3658, 0.9135], ["Ge", 0.6577, 0.1627, 0.953], ["O", 0.1483, 0.3374, 0.9659], ["Mg", 0.4593, 0.776, 0.7091], ["O", 0.5681, 0.6618, 0.7197], ["O", 0.8226, 0.2439, 0.7377], ["Ge", 0.5581, 0.8462, 0.7823], ["Ge", 0.2689, 0.2414, 0.8554], ["O", 0.037, 0.7215, 0.6632], ["O", 0.0073, 0.2235, 0.9172], ["Ge", 0.1244, 0.1505, 0.9111], ["Ge", 0.6409, 0.1125, 0.74], ["O", 0.9802, 0.97, 0.6182], ["O", 0.504, 0.0196, 0.6182], ["O", 0.3411, 0.9871, 0.8167], ["O", 0.7205, 0.965, 0.7611], ["O", 0.0653, 0.9718, 0.6687], ["Mg", 0.7602, 0.4253, 0.7166], ["O", 0.0169, 0.4955, 0.9646], ["O", 0.8313, 0.1691, 0.6184], ["O", 0.6186, 0.2312, 0.8247], ["O", 0.9319, 0.0238, 0.7171], ["O", 0.5754, 0.2257, 0.7219], ["Ge", 0.7241, 0.7159, 0.9384], ["Ge", 0.4884, 0.6841, 0.6407], ["O", 0.7154, 0.5244, 0.6854], ["O", 0.7912, 0.0963, 0.8802], ["O", 0.5138, 0.8144, 0.6667], ["O", 0.2245, 0.5211, 0.9175], ["Mg", 0.4633, 0.5864, 0.7554], ["Ge", 0.926, 0.2847, 0.8865], ["O", 0.1089, 0.1398, 0.8738], ["O", 0.9816, 0.4532, 0.6233], ["O", 0.0348, 0.7663, 0.7206]]}, "definitions": "The barrier for holes is the channel's valence edge less the insulator's, and that for electrons is the insulator's conduction edge less the channel's. By our own rule, the glass's valence edge passes over one filled level for every 20 anions, which in oxides usually puts it 0.2 to 0.7 eV under the highest, and with nitrogen can put it further. Its conduction edge passes over up to as many empty levels that are spread over fewer than ten atoms.", "run_times": ["r²SCAN and HSE06 on the channel's crystal (8 atoms): 8 s on 16 vCPUs (Intel Xeon).", "melt, quench and vibrations of the glass with PET-MAD, 6 runs (112 atoms): 919 to 2,977 s each on 4 vCPUs (AMD EPYC, Intel Xeon).", "r²SCAN relaxation of the glass in the DFT code, 6 runs (112 atoms): 230 to 579 s each on 16 vCPUs (AMD EPYC, Intel Xeon).", "levels of the glass in the DFT code, once with HSE06 and twice with dielectric-dependent PBE0, 6 runs (112 atoms): 541 to 1,096 s each on 16 vCPUs (Intel Xeon).", "melt and quench of the insulator on the channel with PET-MAD, 10 runs (292 atoms): 1,244 to 2,317 s each on 16 vCPUs (AMD EPYC).", "r²SCAN relaxation of the stack in the DFT code, 10 runs (388 atoms): 283 to 637 s each on 16 vCPUs (AMD EPYC, Intel Xeon)."]}